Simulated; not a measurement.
{"guest": "Mg", "face": "NbSi₂(10-12)", "about": "Mg in place of Si, from the face inwards. That bears on whether it gathers at the face of a growing film of NbSi2, or is buried in it. The face was cut from the crystal with a = 4.81, c = 6.61 Å, with Si outermost.", "method": "Plane-wave PAW DFT in VASP 6.6.1, with its usual datasets at 450 eV. rev-vdW-DF2 made the structures, from the proposals of the learned potential PET-MAD. RPBE, BEEF-vdW and r²SCAN+rVV10 are single points on those, with all lengths scaled to each one's own lattice. The face is an ideal one, in a small cell with no other defect, and energies are electronic unless they say otherwise. The slab is Nb24Si52, 10.2 Å thick with its lowest 24 atoms held, in a cell of 1.02 nm² by 23.9 Å. Its k-mesh is 2×2 shifted for structures and 4×3 shifted for energies, which are extrapolated from a Gaussian smearing of 0.2 eV, and have a dipole correction. The slab's runs have no spin, and each state was tested for a magnet from one start in rev-vdW-DF2. As the clean slab relaxed, an atom moved by 0.39 Å from the ideal cut. Against rev-vdW-DF2's, lengths are +0.5% in RPBE, +0.0% in BEEF-vdW, -0.4% in r²SCAN+rVV10. The guest is counted from solid Mg, and the atom that it replaces from solid Si, which needn't be in equilibrium with this compound.", "search": "One Si atom was replaced in each of 4 of its planes. At each site, PET-MAD relaxed 32 starts up to 1.5 Å off the site, and DFT the lowest one or two that stayed within 2.4 Å of it and left the other atoms on theirs. Any structure in which whole planes of the film had slid was set aside, even if lower, since these values are for the unfaulted film. The guest may be lower between the atoms, on top of the face, or where a neighbour has filled the site, none of which is sought here, and nor is any barrier.", "known_errors": ["Our check against measurements, mostly quoted ones, had only lone atoms in pure metals, with no halogen and only two on a lattice site. It added the interstitials' zero-point energies. For the deepest H's energy against the enthalpy of solution in the bulk, in 14 cases (H), rev-vdW-DF2 was off by a mean 0.11 eV (24% of their mean size), and by 21% in the changes between them, which met our mark. The first figure is 42% in RPBE, 52% in BEEF-vdW and 23% in r²SCAN+rVV10. For the face's state against the deepest, beside the enthalpy of segregation, in 15 cases (C, S, Si and H), rev-vdW-DF2 was off by a mean 0.29 eV (23% of their mean size), and by 56% in the changes between them, which missed our mark. The first figure is 25% in RPBE, 25% in BEEF-vdW and 30% in r²SCAN+rVV10. Those on a lattice site were off by 0.70 eV (50%) and 0.75 eV (79%), against measurements that we had marked beforehand as weak.", "In random samples, the differences between a case's states and tops moved by a mean 0.01 eV (1% of their mean size) and at most 0.10 eV, in 174 cases, with two more k-points each way in rev-vdW-DF2. Lone atoms' formation energies then moved by a mean 0.01 eV (1% of their mean size) and at most 0.14 eV, in 171 cases. The Bader charges' grid wasn't tested.", "Our DFT code, a second code with its own datasets, differed on the energies between states and tops by a mean 0.02 eV (1% of their mean size) and at most 0.14 eV, in 122 cases, and in r²SCAN+rVV10 by a mean 0.02 eV (1% of their mean size) and at most 0.15 eV, in 122 cases. It didn't repeat the formation energies.", "On lattice sites, a larger slab moved those differences in rev-vdW-DF2 by a mean 0.11 eV (13% of their mean size) and at most 0.53 eV, in 18 cases, and the formation energies by a mean 0.09 eV (5% of their mean size) and at most 0.59 eV, in 20 cases.", "Between the atoms, a larger slab moved those differences in rev-vdW-DF2 by a mean 0.08 eV (4% of their mean size) and at most 0.37 eV, in 9 cases, and the formation energies by a mean 0.05 eV (4% of their mean size) and at most 0.20 eV, in 9 cases.", "With three times the starts, on the same potential, 1 of 119 states and 1 of 15 tops were new or over 0.05 eV lower."], "sites": [{"site_under_the_outermost_atoms_Å": 0.0, "the_guest_lies": "in the site", "formation_energy_eV": {"rev-vdW-DF2": 0.92, "RPBE": 1.08, "BEEF-vdW": 1.01, "r²SCAN+rVV10": 1.14, "range": "0.22 eV, 21% of their mean size", "signs": "agree"}, "energy_over_that_at_4.1_Å_eV": {"rev-vdW-DF2": -0.66, "RPBE": -0.54, "BEEF-vdW": -0.64, "r²SCAN+rVV10": -0.51, "range": "0.15 eV, 26% of their mean size", "signs": "agree"}, "in_rev-vdW-DF2": {"move_off_the_site_Å": 0.7, "height_over_the_clean_face's_outermost_atoms_Å": 0.63, "nearest_neighbours_Å": {"Si": [2.87, 3.06, 3.08], "Nb": [2.89, 3.03, 3.13]}, "bader_charge_e": 0.95, "largest_move_of_a_film_atom_Å": 0.07, "it_and_its_neighbours_Å": "Mg 0.00 0.00 0.63; Si -1.12 -0.71 -1.92; Nb 1.31 -1.81 -1.21; Nb -2.38 1.24 -0.77; Si 0.06 2.32 -1.38; Si -1.05 -2.72 -0.37; Nb 2.52 1.24 -0.75"}}, {"site_under_the_outermost_atoms_Å": 0.4, "the_guest_lies": "in the site", "formation_energy_eV": {"rev-vdW-DF2": 0.49, "RPBE": 0.62, "BEEF-vdW": 0.58, "r²SCAN+rVV10": 0.62, "range": "0.13 eV, 23% of their mean size", "signs": "agree"}, "energy_over_that_at_4.1_Å_eV": {"rev-vdW-DF2": -1.09, "RPBE": -1.0, "BEEF-vdW": -1.06, "r²SCAN+rVV10": -1.04, "range": "0.09 eV, 9% of their mean size", "signs": "agree"}, "in_rev-vdW-DF2": {"move_off_the_site_Å": 0.56, "height_over_the_clean_face's_outermost_atoms_Å": 0.16, "nearest_neighbours_Å": {"Si": [2.85, 2.86, 3.12, 3.37], "Nb": [3.0, 3.0, 3.03]}, "bader_charge_e": 1.09, "largest_move_of_a_film_atom_Å": 0.13, "it_and_its_neighbours_Å": "Mg 0.00 0.00 0.16; Si 1.14 -1.00 -2.25; Si 0.00 1.94 -1.94; Nb -2.46 0.99 -1.23; Nb 2.48 0.98 -1.23; Nb -1.27 -2.12 -1.58; Si 1.18 2.88 0.01; Si 1.17 -3.05 -0.67"}}, {"site_under_the_outermost_atoms_Å": 1.9, "the_guest_lies": "in the site", "formation_energy_eV": {"rev-vdW-DF2": 1.95, "RPBE": 2.01, "BEEF-vdW": 2.0, "r²SCAN+rVV10": 2.04, "range": "0.09 eV, 5% of their mean size", "signs": "agree"}, "energy_over_that_at_4.1_Å_eV": {"rev-vdW-DF2": 0.38, "RPBE": 0.39, "BEEF-vdW": 0.35, "r²SCAN+rVV10": 0.39, "range": "0.04 eV, 11% of their mean size", "signs": "agree"}, "in_rev-vdW-DF2": {"move_off_the_site_Å": 0.05, "height_over_the_clean_face's_outermost_atoms_Å": -1.93, "nearest_neighbours_Å": {"Si": [2.62, 2.63, 2.77, 2.77, 2.79, 3.17], "Nb": [2.7, 2.73, 2.8, 2.81, 2.94]}, "bader_charge_e": 1.44, "largest_move_of_a_film_atom_Å": 0.25, "it_and_its_neighbours_Å": "Mg 0.00 0.00 -1.93; Si -1.20 -1.91 -3.27; Si 1.18 1.14 0.13; Nb -1.24 2.02 -0.63; Nb 1.23 -0.83 -4.22; Si 0.18 -2.24 -0.31; Si 2.33 1.15 -2.88; Si -2.38 1.15 -2.82; Nb 2.46 -1.05 -1.10; Nb -2.46 -1.10 -1.13; Nb -0.01 2.29 -3.77; Si 1.17 -2.91 -2.41"}}, {"site_under_the_outermost_atoms_Å": 4.1, "the_guest_lies": "in the site", "formation_energy_eV": {"rev-vdW-DF2": 1.58, "RPBE": 1.62, "BEEF-vdW": 1.65, "r²SCAN+rVV10": 1.65, "range": "0.07 eV, 4% of their mean size", "signs": "agree"}, "in_rev-vdW-DF2": {"move_off_the_site_Å": 0.08, "height_over_the_clean_face's_outermost_atoms_Å": -4.07, "nearest_neighbours_Å": {"Si": [2.61, 2.65, 2.72, 2.73, 2.78], "Nb": [2.76, 2.76, 2.82, 2.85, 2.9]}, "bader_charge_e": 1.45, "largest_move_of_a_film_atom_Å": 0.24, "it_and_its_neighbours_Å": "Mg 0.00 0.00 -4.07; Si 0.05 2.47 -3.23; Si 1.20 -1.89 -5.48; Si -0.07 -2.15 -2.40; Si 2.35 1.04 -4.97; Nb -1.24 -0.87 -6.37; Nb -0.04 0.28 -1.32; Si -2.43 1.01 -4.96; Nb 2.44 -1.15 -3.26; Nb 0.00 2.20 -5.88; Nb -2.52 -1.15 -3.21"}}], "run_times": ["rev-vdW-DF2 single points on a crystal at several volumes in VASP, 3 runs (2 to 9 atoms): 395 to 774 s each on 16 vCPUs (AMD EPYC).", "RPBE single points on a crystal at several volumes in VASP, 3 runs (2 to 9 atoms): 23 to 153 s each on 16 vCPUs (AMD EPYC).", "BEEF-vdW single points on a crystal at several volumes in VASP, 3 runs (2 to 9 atoms): 395 to 795 s each on 16 vCPUs (AMD EPYC).", "r²SCAN+rVV10 single points on a crystal at several volumes in VASP, 3 runs (2 to 9 atoms): 168 to 637 s each on 16 vCPUs (AMD EPYC).", "a search with the learned potential PET-MAD, 5 runs (76 atoms): 54 to 93 s each on 16 vCPUs (AMD EPYC).", "rev-vdW-DF2 relaxation of a slab in VASP, with the learned potential PET-MAD choosing the steps, 6 runs (76 atoms): 685 to 1,194 s each on 16 vCPUs (AMD EPYC, Intel Xeon).", "rev-vdW-DF2 single point on a slab in VASP, with Bader's charges by critic2, 5 runs (76 atoms): 516 to 1,033 s each on 16 vCPUs (AMD EPYC, Intel Xeon).", "RPBE, BEEF-vdW and r²SCAN+rVV10 single points on a slab in VASP, 5 runs (76 atoms): 4,269 to 9,027 s each on 16 vCPUs (AMD EPYC, Intel Xeon).", "rev-vdW-DF2 test for spin in VASP, 5 runs (76 atoms): 903 to 2,305 s each on 16 vCPUs (AMD EPYC, Intel Xeon)."]}